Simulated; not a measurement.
{"formula": "ScPdAs", "space_group": "Pnma", "property": "band gap", "method": {"name": "HSE06, without phonons or spin–orbit coupling", "program": "dft", "known_error": "In our tests HSE06 closed several narrow gaps, of up to 0.3 eV, and an optical one of 0.75 eV. A zero can also be false where the real crystal has a lower symmetry."}, "caution": "The crystal's structure or ground state is in some doubt; see the notes after the results.", "values": {"band_gap_eV": 0.0}, "structure": {"cell": {"a": 6.733, "b": 3.937, "c": 7.732}, "sites": [["Sc", "4c", 0.0383, 0.25, 0.1878], ["Pd", "4c", 0.1384, 0.25, 0.5624], ["As", "4c", 0.238, 0.25, 0.8765]], "relaxed_in": "r²SCAN", "starting_structure": "a calculated one from the Alexandria database"}, "ground_state": {"method": "r²SCAN", "program": "dft", "energy_above_hull_meV_per_atom": 0, "band_gap_eV": 0.0, "magnetic_order": "none"}, "notes_on_the_results": {"notes": ["The bands touch, cross or nearly do, so any gap is under 0.05 eV.", "The band edges aren't followed once the gap has closed, so how far the bands overlap or have crossed is unknown.", "The remaining notes are on the crystal's structure and ground state.", "The ground state's bands, in r²SCAN, touch or overlap only slightly, and that functional can close a real gap."]}, "run_times": {"this_property": ["HSE06 single point with band energies (12 atoms, 72 k-points, bands at 9 k-points): 26 s on 16 vCPUs (AMD EPYC)."]}}